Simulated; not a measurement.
{"material": "amorphous Al₂O₃", "defect": "Al vacancy", "method": "These results are calculated by density functional theory, in the hybrid HSE06 unless a key names another functional. The film is modelled by 6 periodic cells, with no surface, which were chosen from 8 for a low energy and a wide gap. First the learned potential PET-MAD-S 1.6 quenched them from the melt at about 60 K/ps, with springs to keep hot anions from pairing. r²SCAN then aged each by keeping whichever of over 100 local disturbances lowered it, and r²SCAN+rVV10 relaxed it to zero stress. Plain r²SCAN then relaxed its atoms once more. Each site is a random Al atom of a cell. The film only relaxes about the defect, and isn't melted or annealed with it. The search can move the defect by a bond or more, and to another place at each charge. Our plane-wave PAW DFT code relaxed each charge at fixed volume and spin, first in r²SCAN (500 eV) from distorted starts and from the neighbouring charges' structures, and then in HSE06 (450 eV) from the best of those, at the k-point (¼, ¼, ¼), with Γ too for the band edges. Spin–orbit coupling and zero-point motion are left out. Charged cells have Kumagai and Oba's correction, and vertical levels that of Gake et al., both in our own code, with the film's dielectric constants from perturbation theory in r²SCAN, at Γ in one to three of its cells.", "known_error": "In our tests, mostly on vacancies, H and main-group guests in oxides and nitrides, a site's thermodynamic level in HSE06 moved by 0.05 eV in VASP at the same structures (root mean square), by 0.2 in a cell four times as large, and by 0.2 with 60% more starts, which moved a mean of six sites by 0.1. Most hardly moved, and a few by 1 eV or more. Those starts moved HSE06's vertical levels by 0.4 eV, and formation energies in both HSE06 and r²SCAN by 0.2, apart from two sites in Si₃N₄. Where we compared them, HSE06's gaps of such cells lay from about 1.5 eV under measured ones (SiO₂ and AlN) to about 1 over (Nb₂O₅), so whether a level near an edge is in a real film's gap isn't settled.", "check_against_measurements": "In HSE06, eleven vertical levels in amorphous oxides were 0.9 eV from measured absorption, photoemission and detrapping energies (root mean square), which misses our bar of 0.6, though an absorption also has the attraction that these leave out. The error in a change was 1.2 eV, against 2.1 for predicting none. HSE06's thermodynamic levels in two silicate glasses failed against redox potentials in melts: under 80% of pairs were in order, and changes were worse than predicting none. A melt compensates each charge and these cells don't, and the errors follow the defect's charge, by about 1 eV for each unit.", "definitions": "A level is the Fermi level at which two relaxed charges are equal in energy, whatever barrier lies between them. A vertical level keeps the atoms of its first charge, and has no attraction between electron and hole. Each method's edges are its own highest filled and lowest empty levels of the same cell with nothing added. They can be tail states, and they and the film's own traps can lie on the miscoordinated atoms that a fast quench leaves. U is the level at which a charge gains an electron less that at which it loses one. It is given only at sites where every carrier is on or beside the defect, so its mean needn't be the difference of the mean levels. A carrier counts as spread if under about half of it lies in a sphere of 15 atoms' volume. So small a cell can't hold a shallow, hydrogen-like state. A state with no unpaired electron is spin-restricted. Each method has its own state of each charge, which is the lowest that it found, except that one with a spread carrier has to be 0.7 eV lower to count, and one with a carrier trapped elsewhere 0.5 eV. Charges that weren't tried can be lower, as the film itself can trap further carriers. A bond is any contact within 0.45 Å of the covalent radii's sum that no third atom bridges at over 80°. Formation energies have the Fermi level at the method's own valence edge, and exchange atoms with fcc Al. They leave out what the glass itself gained, where undoing the defect shows a gain. An atom's spin or share is that in its Voronoi cell.", "charges_tried": ["−1", "−2", "−3"], "site": "5 of 6", "place_angstrom": [10.44, 5.08, 5.86], "bonds_of_the_Al_that_was_there_in_r2scan": "O at 1.72, O at 1.73, O at 1.75, O at 1.78 Å", "the_host_cells_atoms_by_number_of_bonds_in_r2scan": {"Al": {"4": 24, "5": 18, "6": 2}, "O": {"2": 4, "3": 58, "4": 4}}, "structure_before_relaxing_made_from_the_r2scan_host": {"lattice_angstrom": [[10.76, 0.053, -0.124], [0.053, 10.451, 0.085], [-0.123, 0.085, 10.452]], "positions_angstrom": {"Al1": [5.57, 2.21, 2.63], "Al2": [6.56, 7.58, 10.44], "Al3": [8.26, 2.24, 7.97], "Al4": [1.29, 0.27, 4.81], "Al5": [3.82, 8.8, 1.04], "Al6": [1.55, 2.89, 6.32], "Al7": [9.18, 9.46, 0.87], "Al8": [4.74, 8.93, 8.48], "Al9": [1.46, 7.59, 5.53], "Al10": [5.71, 5.03, 8.74], "Al11": [4.79, 2.95, 6.31], "Al12": [0.52, 2.79, 3.82], "Al13": [7.01, 4.79, 1.19], "Al14": [9.42, 7.19, 7.05], "Al15": [5.37, 8.27, 4.06], "Al16": [2.75, 3.85, 2.06], "Al17": [10.48, 10.25, 8.64], "Al18": [2.83, 6.94, 2.74], "Al19": [4.54, 10.47, 5.92], "Al20": [7.46, 10.22, 8.78], "Al21": [10.41, 4.63, 1.31], "Al22": [8.62, 9.51, 6.16], "Al23": [3.4, 6.16, 10.21], "Al24": [3.14, 4.82, 4.74], "Al25": [3.12, 3.59, 9.37], "Al26": [5.78, 2.25, 10.0], "Al27": [2.93, 1.21, 8.31], "Al28": [8.92, 5.18, 9.27], "Al29": [6.13, 7.31, 6.44], "Al30": [8.54, 0.95, 3.16], "Al31": [6.01, 5.14, 3.85], "Al32": [3.06, 6.56, 7.48], "Al33": [6.32, 10.14, 1.97], "Al34": [1.05, 0.19, 1.58], "Al35": [1.97, 8.87, 8.66], "Al36": [7.49, 4.44, 6.65], "Al37": [0.41, 7.01, 9.93], "Al38": [7.26, 1.35, 5.45], "Al39": [3.32, 0.72, 3.01], "Al40": [8.61, 3.69, 3.66], "Al41": [7.81, 7.52, 2.64], "Al42": [0.09, 2.44, 9.64], "Al43": [0.0, 8.19, 3.4], "O44": [5.49, 1.46, 5.67], "O45": [1.37, 1.04, 3.14], "O46": [6.76, 8.82, 3.2], "O47": [6.01, 1.39, 1.1], "O48": [0.59, 1.65, 5.54], "O49": [2.71, 6.13, 5.79], "O50": [1.42, 7.17, 3.69], "O51": [3.29, 5.27, 3.04], "O52": [8.05, 2.66, 6.27], "O53": [7.42, 4.56, 4.71], "O54": [8.45, 0.11, 4.7], "O55": [7.04, 1.45, 9.08], "O56": [8.14, 3.91, 8.41], "O57": [0.55, 8.76, 9.71], "O58": [2.18, 8.19, 7.05], "O59": [5.66, 6.67, 4.78], "O60": [8.12, 8.06, 0.96], "O61": [2.06, 6.72, 9.09], "O62": [5.58, 8.93, 0.88], "O63": [3.78, 5.03, 8.49], "O64": [10.69, 9.37, 1.88], "O65": [9.83, 6.63, 8.74], "O66": [9.94, 9.14, 7.24], "O67": [5.09, 0.41, 3.1], "O68": [5.96, 3.98, 10.24], "O69": [1.73, 2.61, 9.02], "O70": [7.2, 2.04, 3.66], "O71": [0.63, 9.15, 4.82], "O72": [3.06, 0.19, 4.79], "O73": [4.6, 7.49, 7.51], "O74": [3.69, 2.42, 2.53], "O75": [8.96, 9.92, 9.63], "O76": [0.31, 1.04, 0.32], "O77": [3.44, 9.02, 9.66], "O78": [9.87, 1.58, 8.32], "O79": [6.56, 5.89, 7.41], "O80": [1.49, 0.12, 8.21], "O81": [6.68, 6.2, 2.35], "O82": [2.82, 10.17, 1.64], "O83": [3.09, 4.43, 0.42], "O84": [3.17, 2.38, 6.88], "O85": [5.46, 9.03, 5.64], "O86": [3.96, 8.22, 3.06], "O87": [7.87, 7.94, 6.38], "O88": [8.11, 0.08, 1.75], "O89": [8.69, 4.37, 1.95], "O90": [10.12, 4.03, 10.1], "O91": [0.2, 6.18, 1.0], "O92": [7.58, 5.92, 10.23], "O93": [5.14, 6.53, 10.01], "O94": [4.21, 10.43, 7.67], "O95": [2.98, 7.2, 1.03], "O96": [8.94, 5.47, 6.64], "O97": [10.19, 4.22, 4.36], "O98": [4.72, 4.14, 5.0], "O99": [0.75, 4.2, 7.04], "O100": [7.59, 0.22, 7.0], "O101": [0.03, 6.78, 6.06], "O102": [9.26, 7.51, 3.5], "O103": [5.93, 3.94, 2.46], "O104": [5.82, 3.59, 7.51], "O105": [4.11, 2.1, 9.4], "O106": [0.99, 3.67, 2.22], "O107": [6.44, 8.82, 8.99], "O108": [2.01, 3.51, 4.68], "O109": [9.7, 2.19, 3.15]}}, "gap_in_hse06_ev": 5.31, "gap_in_r2scan_ev": 4.22, "levels": [{"charges": "−1/−2", "above_valence_edge_in_hse06_ev": 1.78, "below_conduction_edge_in_hse06_ev": 3.53, "above_valence_edge_in_r2scan_ev": 0.65}, {"charges": "−2/−3", "above_valence_edge_in_hse06_ev": 1.72, "below_conduction_edge_in_hse06_ev": 3.59, "above_valence_edge_in_r2scan_ev": 0.96}, {"charges": "−1/−3", "above_valence_edge_in_hse06_ev": 1.75, "below_conduction_edge_in_hse06_ev": 3.56, "above_valence_edge_in_r2scan_ev": 0.81}], "vertical_levels": [{"from_charge": "−2", "to_charge": "−3", "above_valence_edge_in_hse06_ev": 4.27, "below_conduction_edge_in_hse06_ev": 1.05}], "u_by_charge_in_hse06_ev": {"−2": -0.06}, "gained_by_the_glass_itself_in_r2scan_ev": 0.33, "states_in_hse06": [{"charge": "−1", "unpaired_electrons": 0, "carriers": "on or beside the defect", "lowest_of_the_charges_tried_at_fermi_levels": "below 1.75 eV", "formation_energy_in_r2scan_ev": 12.03, "correction_included_in_hse06_ev": 0.15, "new_bonds_between_anions": ["O66–O101 at 1.48 Å"], "other_minima": [{"uncorrected_energy_over_this_in_hse06_ev": 0.38, "unpaired_electrons": 2}, {"uncorrected_energy_over_this_in_hse06_ev": 1.01, "unpaired_electrons": 2, "carriers": "some trapped elsewhere in the film"}], "unpaired_electrons_tried_in_either_method": [0, 2], "starts": {"HSE06": 4, "r²SCAN": 25}, "largest_force_ev_per_angstrom": 0.037, "relaxed_positions_of_atoms_that_moved_over_0.15_angstrom": {"Al2": [6.65, 7.4, 10.47], "Al4": [1.36, 0.41, 4.83], "Al6": [1.74, 2.28, 7.1], "Al8": [4.89, 8.51, 8.84], "Al10": [6.12, 4.66, 8.63], "Al11": [4.39, 2.83, 6.47], "Al12": [0.5, 2.92, 3.23], "Al13": [6.8, 4.73, 1.11], "Al14": [9.27, 6.96, 7.1], "Al17": [10.7, 10.74, 9.2], "Al19": [4.5, 10.46, 6.17], "Al21": [10.27, 4.77, 1.33], "Al22": [8.46, 9.29, 5.96], "Al24": [2.93, 4.59, 4.92], "Al25": [3.37, 3.59, 9.29], "Al27": [3.37, 0.51, 8.68], "Al28": [8.85, 5.16, 8.96], "Al29": [6.02, 7.14, 6.35], "Al31": [5.84, 4.94, 4.09], "Al35": [1.82, 8.82, 8.67], "Al36": [7.78, 4.4, 6.35], "Al37": [0.25, 7.14, 10.02], "Al40": [8.62, 3.76, 3.31], "Al41": [7.83, 7.56, 2.47], "Al42": [0.3, 2.82, 10.0], "O44": [5.49, 1.46, 5.82], "O46": [6.73, 8.79, 3.03], "O47": [6.18, 1.53, 1.1], "O48": [0.72, 1.56, 5.92], "O49": [2.52, 6.16, 5.8], "O51": [3.47, 5.32, 3.16], "O53": [7.6, 4.61, 4.56], "O54": [8.26, 0.05, 4.64], "O55": [6.94, 1.35, 9.0], "O56": [7.76, 3.8, 8.47], "O57": [0.42, 8.9, 9.77], "O59": [5.72, 6.65, 4.61], "O60": [8.27, 8.05, 0.82], "O61": [1.86, 6.93, 9.09], "O62": [5.5, 9.26, 0.73], "O63": [3.57, 5.27, 8.61], "O65": [9.67, 6.81, 8.81], "O66": [10.08, 8.71, 6.66], "O68": [5.76, 3.94, 10.29], "O69": [1.68, 3.0, 8.82], "O71": [0.75, 9.26, 4.67], "O75": [9.0, 10.14, 9.63], "O76": [0.49, 1.05, 0.29], "O77": [3.31, 9.22, 9.64], "O78": [9.96, 1.91, 8.56], "O79": [6.44, 5.44, 6.99], "O80": [1.52, 0.21, 8.4], "O81": [6.7, 6.41, 1.7], "O84": [3.32, 1.38, 7.08], "O87": [7.77, 7.72, 6.4], "O89": [8.43, 4.23, 1.58], "O90": [10.01, 4.3, 9.98], "O91": [0.07, 6.34, 1.09], "O92": [7.27, 5.84, 9.7], "O93": [4.85, 7.1, 10.07], "O94": [4.78, 10.07, 7.93], "O95": [2.83, 7.22, 1.05], "O96": [9.16, 5.23, 7.04], "O97": [10.25, 4.51, 3.16], "O98": [4.72, 4.03, 5.1], "O99": [2.7, 3.6, 6.4], "O100": [7.85, 0.05, 7.02], "O101": [-0.2, 7.42, 6.13], "O102": [9.2, 7.7, 3.49], "O104": [5.02, 3.31, 8.07], "O105": [3.91, 1.83, 9.76], "O106": [0.95, 3.4, 1.45], "O107": [6.69, 8.57, 9.04], "O108": [1.95, 3.61, 3.83]}}, {"charge": "−2", "unpaired_electrons": 1, "carriers": "on or beside the defect", "formation_energy_in_r2scan_ev": 12.68, "correction_included_in_hse06_ev": 0.8, "atoms_with_most_spin": [{"atom": "O101", "spin": 0.63, "from_where_the_vacancy_was_made_angstrom": 2.0, "bonds": "Al at 1.75, Al at 1.76 Å"}, {"atom": "O66", "spin": 0.36, "from_where_the_vacancy_was_made_angstrom": 4.0, "bonds": "Al at 1.75, Al at 1.87 Å"}], "other_minima": [{"uncorrected_energy_over_this_in_hse06_ev": 0.35, "unpaired_electrons": 1, "carriers": "some trapped elsewhere in the film"}], "unpaired_electrons_tried_in_either_method": [1], "starts": {"HSE06": 4, "r²SCAN": 19}, "largest_force_ev_per_angstrom": 0.017, "relaxed_positions_of_atoms_that_moved_over_0.15_angstrom": {"Al2": [6.66, 7.39, 10.43], "Al6": [1.73, 2.3, 7.06], "Al8": [4.88, 8.54, 8.83], "Al10": [6.16, 4.66, 8.6], "Al11": [4.39, 2.85, 6.46], "Al12": [0.5, 2.9, 3.22], "Al13": [6.8, 4.71, 1.12], "Al17": [10.66, 10.69, 9.15], "Al19": [4.48, 10.46, 6.16], "Al21": [10.29, 4.75, 1.31], "Al24": [2.96, 4.6, 4.88], "Al25": [3.36, 3.61, 9.25], "Al26": [5.64, 2.19, 10.0], "Al27": [3.34, 0.52, 8.67], "Al28": [8.88, 5.19, 8.91], "Al29": [6.09, 7.17, 6.35], "Al31": [5.88, 4.95, 4.11], "Al35": [1.79, 8.82, 8.64], "Al36": [7.83, 4.45, 6.35], "Al37": [0.28, 7.15, 10.05], "Al40": [8.66, 3.78, 3.31], "Al41": [7.81, 7.55, 2.45], "Al42": [0.27, 2.79, 9.93], "O46": [6.73, 8.8, 3.0], "O47": [6.17, 1.55, 1.15], "O48": [0.71, 1.59, 5.87], "O51": [3.44, 5.31, 3.11], "O53": [7.64, 4.62, 4.55], "O54": [8.3, 0.05, 4.73], "O56": [7.77, 3.8, 8.45], "O57": [0.45, 8.92, 9.83], "O59": [5.77, 6.67, 4.6], "O60": [8.25, 8.06, 0.8], "O61": [1.87, 6.95, 9.08], "O62": [5.47, 9.35, 0.7], "O63": [3.56, 5.3, 8.58], "O65": [9.72, 6.81, 8.86], "O66": [9.99, 8.89, 7.04], "O68": [5.77, 3.96, 10.28], "O69": [1.66, 3.01, 8.78], "O73": [4.7, 7.38, 7.46], "O75": [8.98, 10.15, 9.66], "O76": [0.47, 1.04, 0.25], "O77": [3.29, 9.23, 9.61], "O78": [9.93, 1.88, 8.52], "O79": [6.44, 5.44, 6.96], "O80": [1.51, 0.2, 8.36], "O81": [6.69, 6.4, 1.66], "O84": [3.31, 1.4, 7.07], "O86": [4.04, 8.2, 2.92], "O87": [7.8, 7.8, 6.42], "O89": [8.43, 4.24, 1.58], "O90": [10.0, 4.28, 9.97], "O91": [0.12, 6.3, 1.1], "O92": [7.27, 5.85, 9.65], "O93": [4.85, 7.14, 10.07], "O94": [4.77, 10.09, 7.92], "O95": [2.82, 7.24, 1.03], "O96": [9.14, 5.33, 7.06], "O97": [10.28, 4.5, 3.15], "O99": [2.7, 3.61, 6.37], "O100": [7.77, 0.21, 7.09], "O101": [-0.06, 7.05, 6.01], "O103": [5.93, 4.05, 2.57], "O104": [5.0, 3.34, 8.05], "O105": [3.89, 1.85, 9.74], "O106": [0.97, 3.37, 1.45], "O107": [6.67, 8.6, 9.04], "O108": [1.96, 3.6, 3.82]}}, {"charge": "−3", "unpaired_electrons": 0, "lowest_of_the_charges_tried_at_fermi_levels": "above 1.75 eV", "formation_energy_in_r2scan_ev": 13.65, "correction_included_in_hse06_ev": 1.69, "unpaired_electrons_tried_in_either_method": [0], "starts": {"HSE06": 2, "r²SCAN": 10}, "largest_force_ev_per_angstrom": 0.006, "relaxed_positions_of_atoms_that_moved_over_0.15_angstrom": {"Al2": [6.62, 7.4, 10.41], "Al3": [8.12, 2.09, 7.99], "Al6": [1.74, 2.37, 6.94], "Al8": [4.83, 8.49, 8.78], "Al10": [6.18, 4.66, 8.62], "Al11": [4.39, 2.87, 6.43], "Al12": [0.53, 2.9, 3.27], "Al13": [6.83, 4.72, 1.09], "Al14": [9.52, 6.95, 7.01], "Al17": [10.46, 10.46, 8.77], "Al19": [4.45, 10.46, 6.12], "Al20": [7.28, 10.16, 8.8], "Al22": [8.71, 9.51, 6.28], "Al23": [3.18, 6.21, 10.14], "Al24": [3.01, 4.61, 4.81], "Al25": [3.26, 3.64, 9.17], "Al26": [5.55, 2.2, 10.0], "Al27": [3.25, 0.51, 8.62], "Al28": [8.88, 5.14, 8.9], "Al29": [6.23, 7.21, 6.33], "Al31": [5.92, 4.97, 4.07], "Al32": [3.2, 6.58, 7.25], "Al35": [1.74, 8.74, 8.71], "Al36": [7.82, 4.41, 6.32], "Al37": [0.15, 7.16, 10.07], "Al40": [8.7, 3.8, 3.29], "Al41": [7.82, 7.57, 2.4], "Al42": [0.13, 2.63, 9.68], "O46": [6.75, 8.81, 3.0], "O47": [6.12, 1.52, 1.12], "O48": [0.72, 1.66, 5.76], "O49": [2.75, 6.22, 5.58], "O51": [3.45, 5.3, 3.06], "O52": [7.88, 2.64, 6.29], "O53": [7.66, 4.61, 4.52], "O55": [6.76, 1.39, 9.03], "O56": [7.75, 3.75, 8.47], "O57": [0.33, 8.92, 9.89], "O59": [5.86, 6.69, 4.6], "O60": [8.24, 8.1, 0.76], "O61": [1.73, 6.96, 9.25], "O62": [5.49, 9.26, 0.71], "O63": [3.39, 5.34, 8.5], "O65": [9.67, 6.78, 8.79], "O66": [10.05, 9.43, 7.33], "O68": [5.76, 3.96, 10.28], "O69": [1.58, 2.99, 8.65], "O73": [4.78, 7.36, 7.38], "O75": [8.83, 10.22, 9.64], "O76": [0.38, 1.04, 0.17], "O77": [3.29, 9.19, 9.63], "O78": [9.83, 1.81, 8.35], "O79": [6.52, 5.47, 6.96], "O81": [6.69, 6.41, 1.65], "O84": [3.27, 1.43, 7.03], "O87": [7.98, 7.85, 6.45], "O89": [8.45, 4.22, 1.57], "O90": [10.01, 4.18, 9.93], "O91": [0.01, 6.26, 1.09], "O92": [7.28, 5.83, 9.68], "O93": [4.83, 7.06, 9.98], "O94": [4.67, 10.06, 7.88], "O96": [9.17, 5.19, 7.06], "O97": [10.3, 4.5, 3.16], "O99": [2.74, 3.68, 6.33], "O101": [-0.02, 6.94, 6.0], "O102": [9.2, 7.58, 3.37], "O104": [4.95, 3.43, 8.03], "O105": [3.81, 1.86, 9.68], "O106": [1.01, 3.41, 1.54], "O107": [6.61, 8.58, 8.99], "O108": [2.01, 3.56, 3.85]}}]}